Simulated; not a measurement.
{"material": "amorphous HfO₂", "defect": "interstitial Cl", "method": "These results are calculated by density functional theory, in the hybrid HSE06 unless a key names another functional. The film is modelled by 6 periodic cells, with no surface, which were chosen from 12 for a low energy and a wide gap. First the learned potential PET-MAD-S 1.6 quenched them from the melt at about 70 K/ps, with springs to keep hot anions from pairing. r²SCAN then aged each by keeping whichever of over 100 local disturbances lowered it, and r²SCAN+rVV10 relaxed it to zero stress. Plain r²SCAN then relaxed its atoms once more. Each site is a random hollow of a cell. The film only relaxes about the defect, and isn't melted or annealed with it, so an impurity that was there during growth may be bonded otherwise. The search can move the defect by a bond or more, and to another place at each charge. Our plane-wave PAW DFT code relaxed each charge at fixed volume and spin, first in r²SCAN (500 eV) from distorted starts and from the neighbouring charges' structures, and then in HSE06 (450 eV) from the best of those, at Γ. Spin–orbit coupling and zero-point motion are left out. Charged cells have Kumagai and Oba's correction, and vertical levels that of Gake et al., both in our own code, with the film's dielectric constants from perturbation theory in r²SCAN, at Γ in one to three of its cells.", "known_error": "In our tests, mostly on vacancies, H and main-group guests in oxides and nitrides, a site's thermodynamic level in HSE06 moved by 0.05 eV in VASP at the same structures (root mean square), by 0.2 in a cell four times as large, and by 0.2 with 60% more starts, which moved a mean of six sites by 0.1. Most hardly moved, and a few by 1 eV or more. Those starts moved HSE06's vertical levels by 0.4 eV, and formation energies in both HSE06 and r²SCAN by 0.2, apart from two sites in Si₃N₄. Where we compared them, HSE06's gaps of such cells lay from about 1.5 eV under measured ones (SiO₂ and AlN) to about 1 over (Nb₂O₅), so whether a level near an edge is in a real film's gap isn't settled.", "check_against_measurements": "In HSE06, eleven vertical levels in amorphous oxides were 0.9 eV from measured absorption, photoemission and detrapping energies (root mean square), which misses our bar of 0.6, though an absorption also has the attraction that these leave out. The error in a change was 1.2 eV, against 2.1 for predicting none. HSE06's thermodynamic levels in two silicate glasses failed against redox potentials in melts: under 80% of pairs were in order, and changes were worse than predicting none. A melt compensates each charge and these cells don't, and the errors follow the defect's charge, by about 1 eV for each unit.", "definitions": "A level is the Fermi level at which two relaxed charges are equal in energy, whatever barrier lies between them. A vertical level keeps the atoms of its first charge, and has no attraction between electron and hole. Each method's edges are its own highest filled and lowest empty levels of the same cell with nothing added. They can be tail states, and they and the film's own traps can lie on the miscoordinated atoms that a fast quench leaves. U is the level at which a charge gains an electron less that at which it loses one. It is given only at sites where every carrier is on or beside the defect, so its mean needn't be the difference of the mean levels. A carrier counts as spread if under about half of it lies in a sphere of 15 atoms' volume. So small a cell can't hold a shallow, hydrogen-like state. A state with no unpaired electron is spin-restricted. Each method has its own state of each charge, which is the lowest that it found, except that one with a spread carrier has to be 0.7 eV lower to count, and one with a carrier trapped elsewhere 0.5 eV. Charges that weren't tried can be lower, as the film itself can trap further carriers. A bond is any contact within 0.45 Å of the covalent radii's sum that no third atom bridges at over 80°. Formation energies have the Fermi level at the method's own valence edge, and exchange atoms with Cl₂ molecules. They leave out what the glass itself gained, where undoing the defect shows a gain. An atom's spin or share is that in its Voronoi cell.", "charges_tried": ["+1", "0", "−1"], "site": "4 of 6", "place_angstrom": [1.48, 7.9, -0.03], "the_host_cells_atoms_by_number_of_bonds_in_r2scan": {"Hf": {"5": 1, "6": 12, "7": 23}, "O": {"2": 1, "3": 48, "4": 23}}, "structure_before_relaxing_made_from_the_r2scan_host": {"lattice_angstrom": [[10.731, 0.354, -0.204], [0.352, 11.184, -0.263], [-0.196, -0.263, 11.079]], "positions_angstrom": {"Hf1": [8.15, 4.39, 10.36], "Hf2": [6.52, 8.17, 0.96], "Hf3": [5.05, 9.75, 4.28], "Hf4": [5.68, 4.62, 1.51], "Hf5": [9.13, 2.59, 6.93], "Hf6": [9.93, 0.0, 9.22], "Hf7": [9.82, 0.9, 3.98], "Hf8": [9.76, 9.43, 1.29], "Hf9": [4.0, 7.22, 2.78], "Hf10": [4.37, 0.43, 7.4], "Hf11": [1.1, 4.89, 3.71], "Hf12": [6.21, 9.71, 9.57], "Hf13": [2.88, 9.16, 7.96], "Hf14": [6.88, 1.65, 9.15], "Hf15": [8.8, 4.62, 2.67], "Hf16": [0.75, 5.02, 8.54], "Hf17": [2.84, 2.95, 1.49], "Hf18": [4.22, 3.53, 9.6], "Hf19": [8.93, 1.56, 1.19], "Hf20": [5.09, 0.73, 1.25], "Hf21": [7.72, 10.66, 6.11], "Hf22": [0.79, 6.07, 0.69], "Hf23": [3.02, 6.62, 5.92], "Hf24": [1.5, 8.84, 3.81], "Hf25": [3.48, 6.77, 10.52], "Hf26": [1.32, 0.41, 6.57], "Hf27": [8.81, 7.66, 9.38], "Hf28": [3.44, 3.35, 5.3], "Hf29": [8.58, 8.11, 4.08], "Hf30": [6.67, 1.88, 3.67], "Hf31": [6.2, 4.93, 4.94], "Hf32": [9.03, 5.56, 6.01], "Hf33": [1.25, 0.03, 1.23], "Hf34": [10.7, 8.42, 6.75], "Hf35": [1.67, 1.64, 9.66], "Hf36": [5.88, 6.75, 8.15], "O37": [5.63, 9.95, 0.49], "O38": [5.1, 6.67, 1.01], "O39": [7.47, 6.11, 9.5], "O40": [10.81, 1.42, 2.28], "O41": [2.19, 3.48, 8.79], "O42": [7.95, 0.95, 5.09], "O43": [9.07, 11.05, 2.36], "O44": [10.54, 1.93, 5.62], "O45": [8.76, 2.49, 3.21], "O46": [7.03, 6.04, 6.59], "O47": [2.13, 6.72, 3.82], "O48": [0.91, 9.97, 7.49], "O49": [4.83, 2.74, 2.04], "O50": [7.5, 5.55, 1.09], "O51": [7.88, 6.13, 4.14], "O52": [3.53, 10.28, 5.97], "O53": [2.49, 0.38, 8.3], "O54": [5.38, 7.78, 9.98], "O55": [5.5, 0.1, 5.78], "O56": [1.67, 4.58, 1.75], "O57": [1.22, 2.21, 0.44], "O58": [6.34, -0.13, 8.14], "O59": [2.55, 7.16, 1.2], "O60": [5.06, 2.26, 8.2], "O61": [8.18, 8.28, 2.1], "O62": [4.12, 7.58, 7.42], "O63": [6.98, 1.55, 1.65], "O64": [10.22, 4.3, 7.11], "O65": [2.44, 3.2, 3.6], "O66": [2.91, 1.73, 6.24], "O67": [9.73, 9.28, 8.5], "O68": [1.78, 5.71, 10.11], "O69": [10.23, 11.03, 0.0], "O70": [3.05, 0.75, 1.72], "O71": [9.72, 6.76, 7.74], "O72": [7.91, 3.78, 5.74], "O73": [10.1, 5.19, 10.02], "O74": [3.5, 1.85, 10.62], "O75": [8.49, 0.78, 7.7], "O76": [9.36, 9.54, 5.64], "O77": [4.84, 5.41, 3.28], "O78": [4.58, 10.01, 8.48], "O79": [1.73, 8.3, 5.84], "O80": [1.09, 10.66, 4.57], "O81": [3.34, 9.27, 3.18], "O82": [6.86, 3.97, 3.11], "O83": [3.91, 4.5, 0.41], "O84": [5.89, 0.49, 10.49], "O85": [5.64, 8.46, 2.71], "O86": [1.08, 9.51, 1.84], "O87": [5.39, 2.95, 4.89], "O88": [10.1, 4.61, 4.29], "O89": [6.19, 3.38, 10.49], "O90": [7.15, 8.39, 8.21], "O91": [10.33, 7.99, -0.09], "O92": [2.65, 8.36, 9.71], "O93": [4.42, 7.64, 4.81], "O94": [6.98, 9.12, 4.89], "O95": [10.78, 1.75, 8.21], "O96": [1.06, -0.29, 10.27], "O97": [4.49, 5.06, 6.08], "O98": [8.91, 12.51, 9.95], "O99": [8.02, 9.16, -0.31], "O100": [4.52, 5.47, 9.13], "O101": [-0.42, 8.39, 3.39], "O102": [1.52, 6.6, 7.56], "O103": [5.43, 0.21, 3.24], "O104": [2.0, 4.79, 5.6], "O105": [8.94, 3.34, 11.97], "O106": [10.29, 6.02, 2.15], "O107": [8.04, 3.32, 8.59], "O108": [10.03, 7.14, 5.25], "Cl109": [1.48, 7.9, -0.03]}}, "gap_in_hse06_ev": 5.55, "gap_in_r2scan_ev": 4.42, "levels": [{"charges": "+1/0", "above_valence_edge_in_hse06_ev": 2.45, "below_conduction_edge_in_hse06_ev": 3.1, "above_valence_edge_in_r2scan_ev": 1.49}, {"charges": "0/−1", "above_valence_edge_in_hse06_ev": 1.35, "below_conduction_edge_in_hse06_ev": 4.2, "above_valence_edge_in_r2scan_ev": 0.6}, {"charges": "+1/−1", "above_valence_edge_in_hse06_ev": 1.9, "below_conduction_edge_in_hse06_ev": 3.65, "above_valence_edge_in_r2scan_ev": 1.04}], "vertical_levels": [{"from_charge": "+1", "to_charge": "0", "above_valence_edge_in_hse06_ev": 5.4, "below_conduction_edge_in_hse06_ev": 0.15}, {"from_charge": "0", "to_charge": "−1", "above_valence_edge_in_hse06_ev": 3.22, "below_conduction_edge_in_hse06_ev": 2.33}], "u_by_charge_in_hse06_ev": {"0": -1.1}, "states_in_hse06": [{"charge": "+1", "unpaired_electrons": 0, "carriers": "on or beside the defect", "lowest_of_the_charges_tried_at_fermi_levels": "below 1.90 eV", "formation_energy_in_hse06_ev": -0.25, "formation_energy_in_r2scan_ev": 0.33, "correction_included_in_hse06_ev": 0.26, "bonds_of_the_added_Cl": "O at 1.63, Hf at 2.74, Hf at 3.02 Å", "new_bonds_between_anions": ["O92–Cl109 at 1.63 Å"], "other_minima": [{"uncorrected_energy_over_this_in_hse06_ev": 0.93, "unpaired_electrons": 2}], "unpaired_electrons_tried_in_either_method": [0, 2], "starts": {"HSE06": 3, "r²SCAN": 24}, "largest_force_ev_per_angstrom": 0.027, "relaxed_positions_of_atoms_that_moved_over_0.15_angstrom": {"Hf8": [9.79, 9.24, 1.32], "Hf13": [2.92, 9.07, 7.66], "Hf15": [8.84, 4.44, 2.67], "Hf17": [2.86, 3.22, 1.46], "Hf19": [8.91, 1.39, 1.18], "Hf22": [0.66, 5.5, 0.54], "Hf25": [3.65, 6.57, 10.67], "Hf33": [1.28, -0.1, 1.34], "Hf35": [1.54, 2.01, 9.65], "O38": [5.35, 6.64, 1.09], "O41": [2.27, 3.68, 8.63], "O48": [0.99, 10.01, 7.62], "O50": [7.65, 5.37, 1.11], "O52": [3.44, 10.33, 6.11], "O53": [2.48, 0.76, 8.35], "O56": [2.09, 5.08, 1.94], "O57": [1.25, 3.44, 0.21], "O59": [2.97, 7.52, 1.18], "O69": [10.3, 10.8, -0.02], "O70": [2.93, 0.98, 1.63], "O73": [10.05, 5.01, 9.81], "O74": [3.35, 2.06, 10.61], "O78": [4.44, 10.07, 8.49], "O81": [3.3, 9.41, 3.27], "O83": [4.02, 4.71, 0.3], "O84": [5.73, 0.55, 10.45], "O86": [1.03, 9.43, 1.97], "O91": [10.18, 7.66, -0.01], "O92": [2.82, 8.35, 9.7], "O96": [0.75, 0.42, 10.59], "O98": [8.82, 12.29, 9.97], "O101": [-0.41, 8.22, 3.42], "O102": [1.61, 6.76, 7.61], "O105": [8.97, 3.16, 11.9], "O106": [10.35, 5.72, 2.09], "Cl109": [1.57, 9.02, -0.73]}}, {"charge": "0", "unpaired_electrons": 1, "carriers": "on or beside the defect", "formation_energy_in_hse06_ev": 2.21, "formation_energy_in_r2scan_ev": 1.82, "bonds_of_the_added_Cl": "Hf at 2.68, Hf at 2.74, Hf at 2.81, Hf at 2.91 Å", "atoms_with_most_spin": [{"atom": "O92", "spin": 0.73, "from_the_added_atom_angstrom": 2.3, "bonds": "Hf at 2.08, Hf at 2.14 Å"}, {"atom": "Cl109", "spin": 0.17}], "other_minima": [{"uncorrected_energy_over_this_in_hse06_ev": 0.07, "unpaired_electrons": 1}], "unpaired_electrons_tried_in_either_method": [1], "starts": {"HSE06": 2, "r²SCAN": 21}, "largest_force_ev_per_angstrom": 0.043, "relaxed_positions_of_atoms_that_moved_over_0.15_angstrom": {"Hf3": [5.14, 9.65, 4.34], "Hf12": [6.06, 9.76, 9.61], "Hf21": [7.81, 10.55, 6.27], "Hf25": [3.58, 6.58, 10.64], "Hf27": [8.7, 7.83, 9.26], "Hf35": [1.55, 1.73, 9.66], "O48": [0.87, 10.15, 7.36], "O53": [2.44, 0.66, 8.2], "O55": [5.54, -0.08, 5.91], "O66": [3.04, 1.66, 6.05], "O67": [9.21, 9.57, 8.02], "O74": [3.38, 1.98, 10.59], "O75": [8.37, 0.9, 7.72], "O76": [9.49, 9.66, 5.39], "O78": [4.42, 10.1, 8.53], "O84": [5.75, 0.53, 10.56], "O90": [6.95, 8.42, 8.19], "O91": [10.07, 7.84, -0.05], "O92": [3.01, 8.41, 9.84], "O94": [7.07, 9.03, 4.97], "O95": [10.57, 1.89, 8.39], "O101": [-0.33, 8.27, 3.28], "O102": [1.51, 6.49, 7.42], "Cl109": [0.94, 8.63, -1.66]}}, {"charge": "−1", "unpaired_electrons": 0, "lowest_of_the_charges_tried_at_fermi_levels": "above 1.90 eV", "formation_energy_in_hse06_ev": 3.56, "formation_energy_in_r2scan_ev": 2.42, "correction_included_in_hse06_ev": -0.12, "bonds_of_the_added_Cl": "Hf at 2.64, Hf at 2.67, Hf at 2.67, Hf at 2.76 Å", "other_minima": [{"uncorrected_energy_over_this_in_hse06_ev": 0.2, "unpaired_electrons": 0}], "unpaired_electrons_tried_in_either_method": [0], "starts": {"HSE06": 2, "r²SCAN": 12}, "largest_force_ev_per_angstrom": 0.037, "relaxed_positions_of_atoms_that_moved_over_0.15_angstrom": {"Hf6": [9.81, 0.02, 9.14], "Hf7": [9.77, 0.73, 4.03], "Hf13": [2.68, 9.43, 8.55], "Hf21": [7.85, 10.55, 6.24], "Hf24": [1.52, 8.74, 3.63], "Hf26": [1.51, 0.22, 6.31], "Hf27": [8.67, 7.79, 9.2], "Hf34": [10.68, 8.51, 6.63], "Hf36": [5.71, 6.77, 8.13], "O44": [10.56, 1.72, 5.71], "O48": [0.89, 10.07, 7.37], "O52": [3.61, 10.32, 5.8], "O55": [5.61, -0.02, 5.88], "O56": [1.55, 4.45, 1.68], "O57": [1.17, 2.07, 0.41], "O59": [2.54, 7.01, 1.29], "O62": [3.87, 7.65, 7.63], "O67": [9.13, 9.61, 7.86], "O73": [10.19, 5.01, 10.0], "O74": [3.38, 1.92, 10.57], "O75": [8.37, 0.92, 7.71], "O76": [9.53, 9.74, 5.25], "O79": [1.62, 8.3, 5.65], "O80": [1.19, 10.62, 4.31], "O84": [5.76, 0.53, 10.56], "O86": [1.12, 9.4, 1.66], "O90": [6.94, 8.4, 8.18], "O91": [9.97, 7.67, 0.0], "O92": [2.98, 8.59, 10.26], "O94": [7.07, 9.04, 4.98], "O95": [10.54, 1.85, 8.46], "O96": [1.17, -0.36, 10.13], "O98": [8.79, 12.4, 10.0], "O99": [8.05, 9.31, -0.42], "O101": [-0.36, 8.23, 3.19], "O102": [1.39, 6.56, 7.42], "Cl109": [0.63, 8.57, -1.62]}}]}